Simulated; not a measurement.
{"formula": "CsFe2Se3", "space_group": "Cmcm", "property": "lattice thermal conductivity", "of": {"temperature_K": 300}, "method": {"name": "the phonons' Boltzmann equation with three-phonon, four-phonon and isotope scattering but none by spins, and wave-like tunnelling between branches, on forces from r²SCAN+rVV10", "program": "The DFT code, phono3py 4.13 and FourPhonon 1.3, with our own scripts for the force constants", "known_error": "In our test of r²SCAN near 300 K on 44 crystals that are bonded in three dimensions, it lay typically 13% above single crystals' measured values and 50% above polycrystals', and one in ten was off by a factor of 2. None of those was a metal or a magnet, or held hydrogen."}, "notes": ["The crystal is taken as perfectly ordered, and any mixing of its elements on one kind of site, as in a solid solution, would usually lower the conductivity, and greatly if their masses differ widely.", "The conductivity is a mean over directions, for the perfect lattice as it is at 0 K, whether or not that survives to this temperature.", "The force constants were fitted to the forces in 58 randomly displaced supercells, with Born charges found by perturbation theory with PBEsol+U, on the crystal as relaxed in that, with a U of 3.5 eV on Fe.", "The strongest bonds set the cubic forces' share, which says little of a loosely held atom.", "The carriers' medians are weighted by the heat that each mode carries, and that of the free path needn't be the product of the other two. These medians follow whichever modes still carry the heat, so more scattering can raise them.", "The carriers' speed along a direction is only its part that way, and the figures that name no direction are of the mean.", "Branches are counted from the lowest at each wavevector.", "The phonons' mesh has 770 wavevectors, and a listed mode's share of the heat is that of all its equivalent wavevectors together. The modes nearest Γ also stand for the longer waves that the mesh misses, so their shares, and those of the lowest frequencies, depend on the mesh. The four-phonon rates are sampled at random, so the lifetime and share of a mode that is scattered mostly that way can be far off.", "Tunnelling between branches is in the conductivity, and is left out of the shares of the heat and of the medians.", "An element's sites are numbered in the order in which the structure lists them.", "The heat capacity and the diffusivity too are the vibrations' alone.", "Wavevectors q are in the reciprocal axes of the conventional cell.", "The remaining notes are on the crystal's structure and ground state.", "Without a U, the gap in r²SCAN+rVV10 of a compound with moments on an open d shell can be several times too narrow.", "r²SCAN+rVV10 can choose the wrong magnetic order, or give one to a crystal that really has none."], "structure": {"cell": {"a": 9.711, "b": 11.84, "c": 5.733}, "sites": [["Cs", "4c", 0, 0.1626, 0.25], ["Fe", "8e", 0.3615, 0, 0], ["Se", "4c", 0, 0.6225, 0.25], ["Se", "8g", 0.2295, 0.8874, 0.25]], "relaxed_in": "r²SCAN+rVV10", "starting_structure": "a calculated one from the Materials Project"}, "values": {"conductivity_W_per_m_K": 1.3, "conductivity_by_axis_W_per_m_K": {"a": 0.74, "b": 0.49, "c": 2.8}, "isotopically_pure_conductivity_W_per_m_K": 1.4, "conductivity_in_100_nm_grains_W_per_m_K": 1.1, "conductivity_by_axis_within_one_100_nm_grain_W_per_m_K": {"a": 0.59, "b": 0.4, "c": 2.4}, "frequency_below_which_heat_is_carried_in_100_nm_grains_cm-1": {"50%": 46, "90%": 191}, "percent_of_heat_by_the_lowest_three_branches_in_100_nm_grains": 44, "lattice_thermal_diffusivity_mm2_per_s": 0.94, "isochoric_heat_capacity_MJ_per_m3_K": 1.43, "heat_carriers": {"median_free_path_nm": 9.1, "median_speed_km_per_s": 1.4, "median_lifetime_ps": 6.7, "percent_of_heat_capacity_that_carries_half_the_heat": 3.5}, "heat_carriers_along_the_best_direction": {"median_speed_km_per_s": 1.2, "median_lifetime_ps": 5.2, "percent_of_heat_capacity_that_carries_half_the_heat": 3.6}, "heat_carriers_along_the_worst_direction": {"median_speed_km_per_s": 0.94, "median_lifetime_ps": 10, "percent_of_heat_capacity_that_carries_half_the_heat": 0.5}, "frequency_below_which_heat_is_carried_cm-1": {"50%": 41, "90%": 168}, "percent_of_heat_by_frequency_cm-1": {"0 to 25": 29, "25 to 50": 30, "50 to 75": 11, "75 to 100": 10, "100 to 125": 5, "125 to 150": 4, "150 to 175": 2, "175 to 200": 1, "200 to 225": 2, "225 to 250": 1, "over 250": 5}, "percent_of_heat_by_branch": {"1": 17, "2": 17, "3": 16, "4": 8, "5": 2, "6": 2, "7 to 36": 39}, "modes_that_carry_the_most_heat": [{"branch": 3, "at": "q = (0, 0, 1/11)", "equivalent_wavevectors": 2, "frequency_cm-1": 19, "speed_km_per_s": 3.5, "lifetime_ps": 40, "percent_of_heat": 2.5}, {"branch": 3, "at": "q = (0, 1/5, 1/11)", "equivalent_wavevectors": 4, "frequency_cm-1": 22, "speed_km_per_s": 3.2, "lifetime_ps": 23, "percent_of_heat": 2.0}, {"branch": 3, "at": "q = (1/7, 0, 0)", "equivalent_wavevectors": 2, "frequency_cm-1": 12, "speed_km_per_s": 2.5, "lifetime_ps": 62, "percent_of_heat": 1.7}, {"branch": 3, "at": "q = (1/7, 1/5, 1/11)", "equivalent_wavevectors": 8, "frequency_cm-1": 27, "speed_km_per_s": 3.1, "lifetime_ps": 11, "percent_of_heat": 1.6}, {"branch": 2, "at": "q = (1/7, 0, 1/11)", "equivalent_wavevectors": 4, "frequency_cm-1": 12, "speed_km_per_s": 1.7, "lifetime_ps": 66, "percent_of_heat": 1.5}, {"branch": 4, "at": "q = (1/7, 1/5, 2/11)", "equivalent_wavevectors": 8, "frequency_cm-1": 42, "speed_km_per_s": 3.0, "lifetime_ps": 10, "percent_of_heat": 1.2}, {"branch": 1, "at": "q = (1/7, 1/5, 1/11)", "equivalent_wavevectors": 8, "frequency_cm-1": 12, "speed_km_per_s": 1.6, "lifetime_ps": 31, "percent_of_heat": 1.2}, {"branch": 3, "at": "q = (1/7, 0, 1/11)", "equivalent_wavevectors": 4, "frequency_cm-1": 24, "speed_km_per_s": 3.4, "lifetime_ps": 12, "percent_of_heat": 1.1}], "heat_capacity_weighted_anharmonic_linewidth_percent_of_frequency": 1.7, "cubic_forces_at_classical_thermal_displacements_percent_of_harmonic": 21, "four_phonon_percent_of_heat_carrying_phonons_scattering": 16, "tunnelling_percent_of_conductivity": 6}, "ground_state": {"method": "r²SCAN+rVV10", "program": "dft", "energy_above_hull_meV_per_atom": 0, "magnetic_order": "antiferromagnetic"}, "notes_on_the_results": {"notes": ["The forces are those of the antiferromagnetic state that was calculated, at 0 K. Its spins then have less symmetry than the crystal, so the fit averages the force constants over their domains, and misses the harmonic forces by 0.3%. Heat that the spins carry is left out, and so is their scattering of phonons. That scattering would lower the lattice's part, above all where the spins are disordered. In our test at 300 K, MnF₂, MnO and MnTe, and NiO and Fe₂O₃ with a U, came out at 0.7 to 1.4 times their measured conductivities, but Cr₂O₃ at 3.4 times.", "The conductivity would be 23% higher without four-phonon scattering, and 3% lower in the relaxation-time approximation.", "Our own correction for the longest sound waves, which phono3py's mesh samples poorly, gives 7% of the conductivity.", "The grains' walls are taken to scatter every phonon. The conductivity in grains includes 0.08 W/(m K) of tunnelling, which was calculated again with the walls' scattering added to the modes' widths. The values by axis within one grain include tunnelling.", "Tunnelling isn't calculated again for the mean values without four-phonon scattering and with one isotope of each element, but is held at 0.08 W/(m K).", "By the fitted force constants, the lowest optical mode at Γ is 31 cm⁻¹, with 64% of its kinetic energy on Se (54% on Se2 and 10% on Se1), 23% on Cs and 13% on Fe; and the lowest mode of the waves that double the cell, at q = (1/2, 1/2, 0), is 19 cm⁻¹, with 51% of its kinetic energy on Se (33% on Se2 and 18% on Se1), 26% on Fe and 23% on Cs. Under 40 cm⁻¹ the fit can be off by tens of cm⁻¹, and can hide a weak instability. A mode can be low because its atoms are heavy, so these shares needn't show which atom is held most loosely.", "A separate calculation of its harmonic spectrum, by frozen waves, found no imaginary mode at its own wavevectors."]}, "run_times": {"this_property": ["Drawing of randomly displaced supercells: 3 s on 4 vCPUs (AMD EPYC).", "r²SCAN+rVV10 single point, 62 runs (spin-polarised): from 24 s (96 atoms, 2 k-points) to 2.4 min (120 atoms, 6 k-points) on 16 vCPUs (AMD EPYC), summing to 71 min.", "PBEsol+U single point (24 atoms, 18 k-points, spin-polarised): 29 s on 4 vCPUs (AMD EPYC).", "PBEsol+U single point (24 atoms, 60 k-points, spin-polarised): 25 s on 16 vCPUs (AMD EPYC).", "PBEsol+U relaxation (24 atoms, 18 k-points, spin-polarised, 5 steps): 26 s on 16 vCPUs (AMD EPYC).", "PBEsol+U single point with band energies, 3 runs (24 atoms, 60 k-points, spin-polarised): from 31 s (bands at 8 k-points) to 82 s (bands at 94 k-points) on 16 vCPUs (AMD EPYC), summing to 2.4 min.", "PBEsol+U DFPT permittivity and Born charges with their ground state (24 atoms, 32 k-points, further k-points of its own for the field's response, spin-polarised): 3.0 min on 16 vCPUs (AMD EPYC).", "phono3py and FourPhonon, phonon Boltzmann transport with three-phonon scattering and randomly sampled four-phonon processes, after a fit of force constants to given forces (12 atoms, 770 three-phonon q-points): 3.8 min on 16 vCPUs (AMD EPYC).", "Together these used 22 vCPU-hours."]}}